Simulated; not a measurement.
{"formula": "UHSeS", "space_group": "R3m", "property": "refractive index and optical absorption", "method": {"name": "r²SCAN+rVV10 by independent particles, moved to HSE06's gap, without excitons, local fields, phonons or spin–orbit coupling", "program": "dft", "known_error": "In our test on PbTe, whose gap spin–orbit coupling nearly closes, this method falsely made it a solar cell of 28% efficiency."}, "notes": ["Spin–orbit coupling, which is left out, splits a partly filled f shell, and may change the gap and this spectrum markedly.", "The onsets share the error of HSE06's gap. We have no test on such magnets, and in our tests on four magnetic dioxides of actinides HSE06 missed the measured gap by 0.3 eV on average.", "Coordinates of k are in the reciprocal axes of the conventional cell.", "The remaining notes are on the crystal's structure and ground state.", "A partly filled 5f shell has several states in r²SCAN, and a calculation can end in one that is up to 0.1 eV per atom above the lowest, with another gap and another ranking of the magnetic orders.", "The ground state's moments on uranium are the spins alone, without the orbital moments that spin–orbit coupling brings. The real moments on uranium, and their order, may be quite different, or they may vanish.", "r²SCAN puts the filled 5f levels of uranium too high and the empty ones too low, so the real gap may be much wider than r²SCAN's.", "With spin–orbit coupling a gap in r²SCAN+rVV10 is usually too narrow, so it needn't be nearer the real one than the gap without.", "r²SCAN+rVV10 can choose the wrong magnetic order, or give one to a crystal that really has none."], "caution": "Some of these results are doubtful; see the notes after them.", "values": {"refractive_index_at_long_wavelengths": 3.12, "electronic_permittivity": 9.72, "refractive_index_at_589_nm": 3.13, "refractive_index_at_589_nm_by_polarisation": {"across c": 3.28, "along c": 3.09}, "birefringence_at_long_wavelengths": 0.591, "birefringence_at_589_nm": 0.192, "abbe_number": null, "onset_of_direct_absorption_at_1_per_μm_eV": 1.9, "onset_above_band_gap_eV": 0.0, "onset_of_direct_absorption_at_10_per_μm_eV": 1.9, "direct_absorption_at_589_nm_per_μm": 27, "efficiency_of_an_ideal_solar_cell_0.5_μm_thick_by_direct_absorption_percent": 25.0}, "structure": {"cell": {"a": 3.768, "c": 19.203}, "sites": [["U", "3a", 0, 0, 0], ["H", "3a", 0, 0, 0.3359], ["Se", "3a", 0, 0, 0.7606], ["S", "3a", 0, 0, 0.5838]], "relaxed_in": "r²SCAN+rVV10", "starting_structure": "a calculated one from the Alexandria database"}, "ground_state": {"method": "r²SCAN+rVV10", "program": "dft", "energy_above_hull_meV_per_atom": 169, "magnetic_order": "ferromagnetic", "kind_of_order_is_decided_in_this_method": false}, "notes_on_the_results": {"notes": ["Spin–orbit coupling takes much of r²SCAN+rVV10's gap, so this spectrum, which lacks it, may be far from the real one.", "Every transition is moved up by 1.44 eV, which makes the least direct gap 1.90 eV, as in HSE06. That is also its band gap.", "The transition across r²SCAN+rVV10's least direct gap, at a point near k = (0.07, 0, 0.14), is weak: its Kane energy 2|p|²/m is 0.07 eV, as a mean over polarisations (0.10 across c and 0.00 along c). No transition at that point up to 3.0 eV higher has a mean Kane energy of 1 eV. But absorption is strong just above that gap, so the transition across the least direct gap doesn't describe the edge.", "Some polarisation reaches 1 per μm at 1.90 eV, and at 2.09 eV all of them do, a spread of 0.19 eV. By axis, it is first reached at 1.90 eV across c and 2.09 eV along c.", "Up to 9 eV, the mean ε₂, smoothed by 0.1 eV, has peaks of 9.8 at 2.0 eV, 13 at 3.6 eV and 9.8 at 8.7 eV.", "Light of 589 nm lies above the direct gap, so the index there is the real part of a complex one, which we haven't tested and which can change fast with the wavelength. The mean index doesn't rise from 656 nm to 486, where it is 5.14 and 2.99, so it has no Abbe number.", "Sunlight (AM1.5G) offers 17.0 mA/cm² above the band gap of 1.90 eV, of which a film 500 nm thick on a mirror, with no reflection at its front, absorbs 17.0. With only the radiative loss of a perfect absorber with that gap, a film's efficiency would be 25.0%. That is as uncertain as the absorption near the edge.", "The shift exceeds the gap that it corrects, so the strength of the absorption near the edge is uncertain. Where that absorption is strong, the index is uncertain too, even at long wavelengths. In a magnet one shift for all transitions is crude, and those within an ion's own shell, which colour many such crystals, are missing. Local fields would lower the index and the absorption most for light polarised perpendicular to its layers. In our tests on four layered semiconductors, that index less the one within the layers was 0.2 to 0.6 too high, so a large birefringence may be half the real one, and a small one many times too small or of the wrong sign. With uranium, spin–orbit coupling could lower the edge by anything from almost nothing to about 1.2 eV, and no value from this spectrum is corrected for that. If p, d or f levels of uranium form a band edge, spin–orbit coupling mixes them, which can brighten a weak or forbidden transition, though not one that parity forbids, and can shrink the spread between polarisations. r²SCAN+rVV10 misplaces the f levels of uranium, so the transitions from or to them are unreliable.", "The remaining notes are on the crystal's structure and ground state.", "The magnetic order is undecided, since the lowest states are too close to rank with confidence."]}, "run_times": {"this_property": ["HSE06 single point with band energies, 2 runs (4 atoms, 108 k-points, bands at 5 k-points, spin-polarised): 43 s to 2.1 min each on 16 vCPUs (Intel Xeon).", "PBEsol+U single point, 2 runs (4 atoms, 32 k-points, spin-polarised): 7 to 8 s each on 4 vCPUs (Intel Xeon).", "PBEsol+U search for the lowest filling of the orbitals (4 atoms, 32 k-points, spin-polarised, light settings): 47 s on 4 vCPUs (Intel Xeon).", "r²SCAN+rVV10 single point with independent-particle optics, 2 runs (4 atoms, 512 k-points, spin-polarised): 68 s (1 k-point for the optics, 18 empty bands) and 6.4 min (28 empty bands, k·p interpolation between the k-points) on 4 vCPUs (Intel Xeon).", "Together these used 79 vCPU-minutes."]}}